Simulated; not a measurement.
{"formula": "Cs3BaTc2O8", "space_group": "P-3m1", "property": "band gap", "method": {"name": "HSE06, without phonons or spin–orbit coupling", "program": "dft", "known_error": "In our tests HSE06 and r²SCAN disagreed on which magnets are half-metals, as on Co₂MnSi and Co₂FeSi, and we have no test of one spin's gap against measurement."}, "notes": ["HSE06 exaggerates a metal's splitting of the spins, and can make a half-metal of one that really has no such gap, or no moments.", "The calculation keeps the crystal's symmetry, so it could miss a gap that needs orbitals or charges to order, or atoms to pair.", "Spin–orbit coupling, which is left out, can open a gap in a partly filled 4d or 5d shell.", "An atomic sphere holds only a third to three quarters of a 4d or 5d ion's spin.", "The remaining notes are on the crystal's structure and ground state.", "Without a U, r²SCAN can turn an insulating oxide or halide with moments into a metal.", "r²SCAN can give a metal moments that are too large, or that the real one lacks, and can choose the wrong order."], "caution": "The crystal's structure or ground state is in some doubt; see the notes after the results.", "structure": {"cell": {"a": 6.502, "c": 8.418}, "sites": [["Cs", "1a", 0, 0, 0], ["Cs", "2d", "1/3", "2/3", 0.3239], ["Ba", "1b", 0, 0, 0.5], ["Tc", "2d", "1/3", "2/3", 0.775], ["O", "2d", "1/3", "2/3", 0.983], ["O", "6i", 0.1848, 0.8152, 0.6924]], "relaxed_in": "r²SCAN", "starting_structure": "a calculated one from the Alexandria database"}, "values": {"band_gap_eV": 0.0, "gap_of_one_spin_eV": 5.09, "sizes_of_the_largest_moments_within_atomic_spheres_μB": {"Tc": 0.65}}, "ground_state": {"method": "r²SCAN", "program": "dft", "energy_above_hull_meV_per_atom": 51, "band_gap_eV": 0.0, "magnetic_order": "ferromagnetic", "kind_of_order_is_decided_in_this_method": false}, "notes_on_the_results": {"notes": ["It is a half-metal in HSE06: the minority spin has a gap of 5.09 eV, with the Fermi level about 3.7 eV above the gap's lower edge.", "In r²SCAN it is a half-metal too.", "The remaining notes are on the crystal's structure and ground state.", "The magnetic order is undecided, since the lowest states are too close to rank with confidence.", "A distortion to a lower symmetry strains the crystal by up to 0.6% and shifts atoms by up to 0.05 Å, which is averaged out in the structure that is given.", "The ground state's Fermi level lies about 0.1 eV below a gap of about 0.7 eV, with 1 hole between them for every 14 atoms."]}, "run_times": {"this_property": ["HSE06 single point with band energies, 2 runs (14 atoms, 48 k-points, bands at 9 k-points, spin-polarised): 57 s to 2.3 min each on 16 vCPUs (Intel Xeon).", "PBEsol+U single point, 4 runs (14 atoms, 9 k-points, spin-polarised): 7 to 19 s each on 4 vCPUs (Intel Xeon), summing to 46 s.", "PBEsol+U search for the lowest filling of the orbitals (14 atoms, 9 k-points, spin-polarised, light settings): 3.3 min on 4 vCPUs (Intel Xeon).", "Together these used 68 vCPU-minutes."]}}